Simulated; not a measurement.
{"formula": "Sr2NiPd4Ge3", "space_group": "P-4m2", "property": "orbital make-up of the electronic states", "method": {"name": "r²SCAN, with Löwdin's projections of the states", "program": "our DFT code", "known_error": "In our tests on 61 crystals, our DFT code and VASP agreed within 0.05 eV on a centre and 1 point on a share nine times in ten, but another choice of orbitals often changes a share by 10 to 60% of itself, and typically moves a centre by 0.1 eV, or by 0.3 for an early metal's d and 0.7 for a metal's p."}, "notes": ["Our DFT code projects the states on free atoms' orbitals, made orthogonal by Löwdin's method, and our own script averages over energy, so counts and shares are approximate.", "A shell's centre is the mean energy of the middle 80% of its filled states, over all its element's atoms, and its marks are the means around their 10% and 90% points. Its count includes its share of the bonds, so a formally empty shell has one too.", "Energies are from the Fermi level, and states are counted down to −12 eV, or −17 for Ge 4s and Ge 4p. A shell may have gaps between its marks, so its centre is a mean and needn't be a level. Weight in a distant band can pull a mark far out, and the centre too.", "Densities of states are of both spins, and are converged to about 5%, except beside narrow peaks and in dips. Those at the Fermi level are averaged over about 0.1 eV, so beside a steep edge they take in its tail.", "The rest of the states lies in shells that aren't named, such as most elements' outer s, or in no orbital, as between the atoms. Most metals' empty p shells aren't projected on, so their neighbours' counts and shares take in part of that weight.", "The empty d shell of Sr is projected on for the shares, and not for the counts.", "The d shell of Sr is wide enough to take in part of the neighbours' states, so its weight at the Fermi level can be too high.", "The remaining notes are on the crystal's structure and ground state.", "r²SCAN can give a metal moments that are too large, or that the real one lacks, and can choose the wrong order."], "caution": "The crystal's structure or ground state is in some doubt; see the notes after the results.", "values": {"filled_shells": {"Ni 3d": {"electrons_per_atom": 8.9, "centre_eV": -1.38, "lower_mark_eV": -3.3, "upper_mark_eV": -0.4}, "Pd 4d": {"electrons_per_atom": 9.3, "centre_eV": -3.52, "lower_mark_eV": -4.8, "upper_mark_eV": -1.9}, "Ge 4s": {"electrons_per_atom": 1.5, "centre_eV": -8.82, "lower_mark_eV": -9.8, "upper_mark_eV": -2.8}, "Ge 4p": {"electrons_per_atom": 3.1, "centre_eV": -3.06, "lower_mark_eV": -5.1, "upper_mark_eV": -0.4}}, "states_at_the_fermi_level_per_eV_per_atom": 0.54, "mean_states_per_eV_per_atom_in_ranges_from_the_fermi_level": {"−1.5 to 0 eV": 0.85, "−0.3 to 0 eV": 0.62, "0 to 0.3 eV": 0.62, "0 to 1.5 eV": 0.45}, "shares_at_the_fermi_level_percent": {"Ge 4p": 32, "Pd 4d": 22, "Ni 3d": 21, "Sr 4d": 14, "Ge 4s": 2, "the rest": 8}, "states_at_the_fermi_level_per_eV_per_atom_of_its_element": {"Sr 4d": 0.37, "Ni 3d": 1.16, "Pd 4d": 0.3, "Ge 4s": 0.044, "Ge 4p": 0.58}}, "structure": {"cell": {"a": 4.342, "c": 10.202}, "sites": [["Sr", "2g", 0, 0.5, 0.243], ["Ni", "1a", 0, 0, 0], ["Pd", "1c", 0.5, 0.5, 0.5], ["Pd", "1d", 0, 0, 0.5], ["Pd", "2g", 0, 0.5, 0.8735], ["Ge", "1b", 0.5, 0.5, 0], ["Ge", "2g", 0, 0.5, 0.6269]], "relaxed_in": "r²SCAN", "starting_structure": "a calculated one from the Alexandria database"}, "ground_state": {"method": "r²SCAN", "program": "our DFT code", "energy_above_hull_meV_per_atom": 77, "magnetic_order": "antiferromagnetic"}, "notes_on_the_results": {"notes": ["Within 1.5 eV of the Fermi level the density of states, per eV and atom and averaged over about 0.1 eV, is highest (1.00) at −0.90 eV. It stays above half of that from −1.98 to +0.42 eV, which reaches beyond those 1.5 eV. Within 1.5 eV of the Fermi level it is lowest (0.31) at +1.30 eV.", "The remaining notes are on the crystal's structure and ground state.", "In its magnetic order, a distortion shifts atoms by up to 0.02 Å, which is averaged out in the structure that is given."]}, "run_times": {"this_property": ["Our DFT code, r²SCAN single point with density of states, 2 runs (20 atoms, 200 k-points, 1,215-point k-mesh for the density of states, spin-polarised): 5.0 to 6.7 min each on 16 vCPUs (AMD EPYC).", "Of these, the runs added for the analysis of the shells (methods run: r²SCAN) used 1.8 vCPU-hours.", "Of these, the runs added for the analysis of the Fermi level (methods run: r²SCAN) used 81 vCPU-minutes.", "A calculation may also rest on runs that weren't added for it."]}}